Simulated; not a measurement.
{"series": "Core levels after adsorption of GaEt3 on the metals, nitrides and oxides that meet in selective deposition", "what_changes": "the surface", "about": "These values are gathered from the members' own records, and the series may have further members that aren't given here. A pair of members is compared in the methods that have both. The methods disagree on it if two put it in opposite orders, each by more than any stated margin, and it's otherwise too close to tell if one is within that margin. Signs are counted likewise. A percentage is null where the mean size is within the margin. Agreement between methods doesn't show that they're right.", "quantities": [{"quantity": "Ga 2p3/2 binding energy from the Fermi level, in eV", "methods_and_checks": ["Plane-wave PAW DFT in VASP 6.6.1, as the difference of total energies with and without a core hole, corrected on a surface for the hole's periodic images. Each functional takes the same structure, which r²SCAN+rVV10 in our DFT code relaxed, mostly from a learned potential's proposal. Each element's binding energies are tied to one measured line, so the functionals' agreement on their size shows little, and it's their changes between members that test them. The runs have a frozen core, and on our test molecules r²SCAN's 2p shifts of Al, Si, P and S were on average 6 to 7% larger than all-electron PySCF's, by up to 0.6 eV, and some metals' were off by as large a share or more. A small shift whose initial- and final-state parts nearly cancel can be off by a larger one. A member with unlike atoms of an element gives the sort that its note names. Unless the quantity names an element, that atom can be of another element from one member to the next, as the one that binds comes first. Outside metals each face has its own zero, its vacuum level, so a change of binding energy between faces includes that of their potentials, and spectra wouldn't show it as it stands. Members can differ in their site and coverage, and their own records have the known errors."], "members": [{"member": "bare Cu(111)", "note": "2p3/2 of Ga in GaEt3, bonded to 3 C, and to 3 Cu of the surface; its sort is unchecked against measurements", "r²SCAN": 1115.54, "RPBE": 1115.54, "PBEsol": 1115.49}, {"member": "bare Co(0001)", "note": "2p3/2 of Ga in GaEt3, bonded to 3 C, and to 3 Co of the surface; its sort is unchecked against measurements", "r²SCAN": 1115.63, "RPBE": 1115.65, "PBEsol": 1115.59}, {"member": "bare Ru(0001)", "note": "2p3/2 of Ga in GaEt3, bonded to 3 C, and to 3 Ru of the surface; its sort is unchecked against measurements", "r²SCAN": 1115.99, "RPBE": 1115.97, "PBEsol": 1115.91}, {"member": "Ru(0001), with a quarter layer of O in hcp hollows (2×2)", "note": "2p3/2 of Ga in GaEt3, bonded to 3 C, and to O of the surface; its sort is unchecked against measurements", "r²SCAN": 1115.93, "RPBE": 1115.9, "PBEsol": 1115.82}, {"member": "bare Mo(110)", "note": "2p3/2 of Ga in GaEt3, bonded to 3 C, and to 3 Mo of the surface; its sort is unchecked against measurements", "r²SCAN": 1116.01, "RPBE": 1115.99, "PBEsol": 1115.95}, {"member": "Mo(110), with half a layer of O in threefold hollows (2×1)", "note": "2p3/2 of Ga in GaEt3, bonded to 3 C, and to O of the surface; its sort is unchecked against measurements", "r²SCAN": 1115.83, "RPBE": 1115.79, "PBEsol": 1115.7}, {"member": "bare W(110)", "note": "2p3/2 of Ga in GaEt3, bonded to 3 C, and to 3 W of the surface; its sort is unchecked against measurements", "r²SCAN": 1115.96, "RPBE": 1115.96, "PBEsol": 1115.93}, {"member": "bare TiN(100)", "note": "2p3/2 of Ga in GaEt3, bonded to 3 C, and to N of the surface; its own record has a doubt; its sort is unchecked against measurements. With a hole in every cell the work function is under 2 eV, so the species probably draws too many electrons.", "r²SCAN": 1117.34, "RPBE": 1117.2, "PBEsol": 1117.09}, {"member": "TiN(111), with a full layer of O in the places of the next N, and H on one O in three", "note": "2p3/2 of Ga in GaEt3, bonded to 3 C, and to O of the surface; its own record has a doubt; its sort is unchecked against measurements. With a hole in every cell the work function is under 2 eV, so the species probably draws too many electrons.", "r²SCAN": 1116.66, "RPBE": 1116.55, "PBEsol": 1116.48}], "agreement": {"margin": 0.1, "all methods": {"on_each_member's_sign": {"agree": 9, "disagree": 0}, "on_each_pair's_order": {"agree": 28, "disagree": 0, "too_close_to_tell": 8}}, "RPBE against r²SCAN": {"on_each_member's_sign": {"agree": 9, "disagree": 0}, "on_each_pair's_order": {"agree": 28, "disagree": 0, "too_close_to_tell": 8}, "mean_difference": -0.0378, "mean_absolute_difference_as_percent_of_the_mean_size": 0.0, "mean_absolute_difference_in_changes_between_members_as_percent_of_their_mean_size": 9.9}, "PBEsol against r²SCAN": {"on_each_member's_sign": {"agree": 9, "disagree": 0}, "on_each_pair's_order": {"agree": 28, "disagree": 0, "too_close_to_tell": 8}, "mean_difference": -0.103, "mean_absolute_difference_as_percent_of_the_mean_size": 0.0, "mean_absolute_difference_in_changes_between_members_as_percent_of_their_mean_size": 14.1}}}, {"quantity": "shift from free GaEt3's Ga bonded to 3 C, in eV", "methods_and_checks": ["Plane-wave PAW DFT in VASP 6.6.1, as the difference of total energies with and without a core hole, corrected on a surface for the hole's periodic images. Each functional takes the same structure, which r²SCAN+rVV10 in our DFT code relaxed, mostly from a learned potential's proposal. Each element's binding energies are tied to one measured line, so the functionals' agreement on their size shows little, and it's their changes between members that test them. The runs have a frozen core, and on our test molecules r²SCAN's 2p shifts of Al, Si, P and S were on average 6 to 7% larger than all-electron PySCF's, by up to 0.6 eV, and some metals' were off by as large a share or more. A small shift whose initial- and final-state parts nearly cancel can be off by a larger one. A member with unlike atoms of an element gives the sort that its note names. Unless the quantity names an element, that atom can be of another element from one member to the next, as the one that binds comes first. Outside metals each face has its own zero, its vacuum level, so a change of binding energy between faces includes that of their potentials, and spectra wouldn't show it as it stands. Members can differ in their site and coverage, and their own records have the known errors."], "members": [{"member": "bare Cu(111)", "note": "2p3/2 of Ga in GaEt3, bonded to 3 C, and to 3 Cu of the surface; counted from free GaEt3's Ga bonded to 3 C; its sort is unchecked against measurements", "r²SCAN": -2.38, "RPBE": -2.46, "PBEsol": -2.25}, {"member": "bare Co(0001)", "note": "2p3/2 of Ga in GaEt3, bonded to 3 C, and to 3 Co of the surface; counted from free GaEt3's Ga bonded to 3 C; its sort is unchecked against measurements", "r²SCAN": -2.11, "RPBE": -2.18, "PBEsol": -1.97}, {"member": "bare Ru(0001)", "note": "2p3/2 of Ga in GaEt3, bonded to 3 C, and to 3 Ru of the surface; counted from free GaEt3's Ga bonded to 3 C; its sort is unchecked against measurements", "r²SCAN": -1.72, "RPBE": -1.78, "PBEsol": -1.57}, {"member": "Ru(0001), with a quarter layer of O in hcp hollows (2×2)", "note": "2p3/2 of Ga in GaEt3, bonded to 3 C, and to O of the surface; counted from free GaEt3's Ga bonded to 3 C; its sort is unchecked against measurements", "r²SCAN": -1.62, "RPBE": -1.69, "PBEsol": -1.54}, {"member": "bare Mo(110)", "note": "2p3/2 of Ga in GaEt3, bonded to 3 C, and to 3 Mo of the surface; counted from free GaEt3's Ga bonded to 3 C; its sort is unchecked against measurements", "r²SCAN": -2.12, "RPBE": -2.17, "PBEsol": -1.97}, {"member": "Mo(110), with half a layer of O in threefold hollows (2×1)", "note": "2p3/2 of Ga in GaEt3, bonded to 3 C, and to O of the surface; counted from free GaEt3's Ga bonded to 3 C; its sort is unchecked against measurements", "r²SCAN": -1.84, "RPBE": -1.91, "PBEsol": -1.81}, {"member": "bare W(110)", "note": "2p3/2 of Ga in GaEt3, bonded to 3 C, and to 3 W of the surface; counted from free GaEt3's Ga bonded to 3 C; its sort is unchecked against measurements", "r²SCAN": -1.89, "RPBE": -1.97, "PBEsol": -1.81}, {"member": "bare TiN(100)", "note": "2p3/2 of Ga in GaEt3, bonded to 3 C, and to N of the surface; counted from free GaEt3's Ga bonded to 3 C; its own record has a doubt; its sort is unchecked against measurements. With a hole in every cell the work function is under 2 eV, so the species probably draws too many electrons.", "r²SCAN": -2.72, "RPBE": -2.78, "PBEsol": -2.67}, {"member": "TiN(111), with a full layer of O in the places of the next N, and H on one O in three", "note": "2p3/2 of Ga in GaEt3, bonded to 3 C, and to O of the surface; counted from free GaEt3's Ga bonded to 3 C; its own record has a doubt; its sort is unchecked against measurements. With a hole in every cell the work function is under 2 eV, so the species probably draws too many electrons.", "r²SCAN": -2.63, "RPBE": -2.71, "PBEsol": -2.63}, {"member": "β-Si₃N₄(0001) with 6.0 NH₂ and 6.0 NH per nm²", "note": "2p3/2 of Ga in GaEt3, bonded to 3 C, and to N of the surface; counted from free GaEt3's Ga bonded to 3 C; its sort is unchecked against measurements", "r²SCAN": -2.93, "HSE06": -2.96, "PBEsol": -2.95}, {"member": "hydroxylated α-Al₂O₃(0001), with 15.3 bridging OH per nm²", "note": "2p3/2 of Ga in GaEt3, bonded to 3 C, and to O of the surface; counted from free GaEt3's Ga bonded to 3 C; its sort is unchecked against measurements", "r²SCAN": -2.09, "HSE06": -2.09, "PBEsol": -2.11}, {"member": "hydroxylated monoclinic HfO₂(-111), with 2.3 terminal OH and 2.3 bridging OH per nm²", "note": "2p3/2 of Ga in GaEt3, bonded to 3 C, and to O of the surface; counted from free GaEt3's Ga bonded to 3 C; its sort is unchecked against measurements", "r²SCAN": -1.79, "HSE06": -1.79, "PBEsol": -1.82}, {"member": "amorphous SiO₂ with 4.1 OH per nm²", "note": "2p3/2 of Ga in GaEt3 (which has no bond to the surface), bonded to 3 C; counted from free GaEt3's Ga bonded to 3 C; its sort is unchecked against measurements", "r²SCAN": -1.44, "HSE06": -1.45, "PBEsol": -1.48}, {"member": "α-cristobalite SiO₂(101) with 4.9 single silanols per nm²", "note": "2p3/2 of Ga in GaEt3, bonded to 3 C, and to O of the surface; counted from free GaEt3's Ga bonded to 3 C; its sort is unchecked against measurements", "r²SCAN": -1.14, "HSE06": -1.14, "PBEsol": -1.16}, {"member": "amorphous SiO₂ with 4.1 Si–CH₃ per nm²", "note": "2p3/2 of Ga in GaEt3 (which has no bond to the surface), bonded to 3 C; counted from free GaEt3's Ga bonded to 3 C; its sort is unchecked against measurements", "r²SCAN": -1.51, "HSE06": -1.52, "PBEsol": -1.55}], "agreement": {"margin": 0.1, "all methods": {"on_each_member's_sign": {"agree": 15, "disagree": 0}, "on_each_pair's_order": {"agree": 91, "disagree": 0, "too_close_to_tell": 14}}, "PBEsol against r²SCAN": {"on_each_member's_sign": {"agree": 15, "disagree": 0}, "on_each_pair's_order": {"agree": 91, "disagree": 0, "too_close_to_tell": 14}, "mean_difference": 0.0427, "mean_absolute_difference_as_percent_of_the_mean_size": 3.3, "mean_absolute_difference_in_changes_between_members_as_percent_of_their_mean_size": 14.4}, "RPBE against r²SCAN": {"on_each_member's_sign": {"agree": 9, "disagree": 0}, "on_each_pair's_order": {"agree": 32, "disagree": 0, "too_close_to_tell": 4}, "mean_difference": -0.0689, "mean_absolute_difference_as_percent_of_the_mean_size": 3.3, "mean_absolute_difference_in_changes_between_members_as_percent_of_their_mean_size": 2.6}, "HSE06 against r²SCAN": {"on_each_member's_sign": {"agree": 6, "disagree": 0}, "on_each_pair's_order": {"agree": 14, "disagree": 0, "too_close_to_tell": 1}, "mean_difference": -0.00833, "mean_absolute_difference_as_percent_of_the_mean_size": 0.5, "mean_absolute_difference_in_changes_between_members_as_percent_of_their_mean_size": 1.7}}}, {"quantity": "C 1s binding energy from the Fermi level, in eV", "methods_and_checks": ["Plane-wave PAW DFT in VASP 6.6.1, as the difference of total energies with and without a core hole, corrected on a surface for the hole's periodic images. Each functional takes the same structure, which r²SCAN+rVV10 in our DFT code relaxed, mostly from a learned potential's proposal. Each element's binding energies are tied to one measured line, so the functionals' agreement on their size shows little, and it's their changes between members that test them. The runs have a frozen core, and on our test molecules r²SCAN's 2p shifts of Al, Si, P and S were on average 6 to 7% larger than all-electron PySCF's, by up to 0.6 eV, and some metals' were off by as large a share or more. A small shift whose initial- and final-state parts nearly cancel can be off by a larger one. A member with unlike atoms of an element gives the sort that its note names. Unless the quantity names an element, that atom can be of another element from one member to the next, as the one that binds comes first. Outside metals each face has its own zero, its vacuum level, so a change of binding energy between faces includes that of their potentials, and spectra wouldn't show it as it stands. Members can differ in their site and coverage, and their own records have the known errors."], "members": [{"member": "bare Cu(111)", "note": "1s of C in GaEt3, bonded to 2 H, C and Ga; its sort is unchecked against measurements", "r²SCAN": 282.99, "RPBE": 283.05, "PBEsol": 283.08}, {"member": "bare Co(0001)", "note": "1s of C in GaEt3, bonded to 2 H, C and Ga; the mean of 1 at 283.22 and 2 at 283.13 in r²SCAN; its sort is unchecked against measurements", "r²SCAN": 283.16, "RPBE": 283.24, "PBEsol": 283.29}, {"member": "bare Ru(0001)", "note": "1s of C in GaEt3, bonded to 2 H, C and Ga, and to Ru of the surface; its sort is unchecked against measurements", "r²SCAN": 283.51, "RPBE": 283.55, "PBEsol": 283.61}, {"member": "Ru(0001), with a quarter layer of O in hcp hollows (2×2)", "note": "1s of C in GaEt3, bonded to 2 H, C and Ga; its sort is unchecked against measurements", "r²SCAN": 283.19, "RPBE": 283.26, "PBEsol": 283.27}, {"member": "bare Mo(110)", "note": "1s of C in GaEt3, bonded to 2 H, C and Ga, and to Mo of the surface; its sort is unchecked against measurements", "r²SCAN": 283.73, "RPBE": 283.77, "PBEsol": 283.84}, {"member": "Mo(110), with half a layer of O in threefold hollows (2×1)", "note": "1s of C in GaEt3, bonded to 2 H, C and Ga; its sort is unchecked against measurements", "r²SCAN": 283.02, "RPBE": 283.09, "PBEsol": 283.1}, {"member": "bare W(110)", "note": "1s of C in GaEt3, bonded to 2 H, C and Ga, and to W of the surface; its sort is unchecked against measurements", "r²SCAN": 283.63, "RPBE": 283.7, "PBEsol": 283.79}, {"member": "bare TiN(100)", "note": "1s of C in GaEt3, bonded to 2 H, C and Ga, and to Ti of the surface; its own record has a doubt; its sort is unchecked against measurements. With a hole in every cell the work function is under 2 eV, so the species probably draws too many electrons.", "r²SCAN": 284.68, "RPBE": 284.64, "PBEsol": 284.65}, {"member": "TiN(111), with a full layer of O in the places of the next N, and H on one O in three", "note": "1s of C in GaEt3, bonded to 2 H, C and Ga; its own record has a doubt; its sort is unchecked against measurements. With a hole in every cell the work function is under 2 eV, so the species probably draws too many electrons.", "r²SCAN": 284.08, "RPBE": 284.16, "PBEsol": 284.18}], "agreement": {"margin": 0.1, "all methods": {"on_each_member's_sign": {"agree": 9, "disagree": 0}, "on_each_pair's_order": {"agree": 33, "disagree": 0, "too_close_to_tell": 3}}, "RPBE against r²SCAN": {"on_each_member's_sign": {"agree": 9, "disagree": 0}, "on_each_pair's_order": {"agree": 33, "disagree": 0, "too_close_to_tell": 3}, "mean_difference": 0.0522, "mean_absolute_difference_as_percent_of_the_mean_size": 0.0, "mean_absolute_difference_in_changes_between_members_as_percent_of_their_mean_size": 5.8}, "PBEsol against r²SCAN": {"on_each_member's_sign": {"agree": 9, "disagree": 0}, "on_each_pair's_order": {"agree": 33, "disagree": 0, "too_close_to_tell": 3}, "mean_difference": 0.0911, "mean_absolute_difference_as_percent_of_the_mean_size": 0.0, "mean_absolute_difference_in_changes_between_members_as_percent_of_their_mean_size": 8.5}}}, {"quantity": "shift from free GaEt3's C bonded to 2 H, C and Ga, in eV", "methods_and_checks": ["Plane-wave PAW DFT in VASP 6.6.1, as the difference of total energies with and without a core hole, corrected on a surface for the hole's periodic images. Each functional takes the same structure, which r²SCAN+rVV10 in our DFT code relaxed, mostly from a learned potential's proposal. Each element's binding energies are tied to one measured line, so the functionals' agreement on their size shows little, and it's their changes between members that test them. The runs have a frozen core, and on our test molecules r²SCAN's 2p shifts of Al, Si, P and S were on average 6 to 7% larger than all-electron PySCF's, by up to 0.6 eV, and some metals' were off by as large a share or more. A small shift whose initial- and final-state parts nearly cancel can be off by a larger one. A member with unlike atoms of an element gives the sort that its note names. Unless the quantity names an element, that atom can be of another element from one member to the next, as the one that binds comes first. Outside metals each face has its own zero, its vacuum level, so a change of binding energy between faces includes that of their potentials, and spectra wouldn't show it as it stands. Members can differ in their site and coverage, and their own records have the known errors."], "members": [{"member": "bare Cu(111)", "note": "1s of C in GaEt3, bonded to 2 H, C and Ga; counted from free GaEt3's C bonded to 2 H, C and Ga; its sort is unchecked against measurements", "r²SCAN": -1.65, "RPBE": -1.79, "PBEsol": -1.61}, {"member": "bare Co(0001)", "note": "1s of C in GaEt3, bonded to 2 H, C and Ga; the mean of 1 at -1.25 and 2 at -1.34 in r²SCAN; counted from free GaEt3's C bonded to 2 H, C and Ga; its sort is unchecked against measurements", "r²SCAN": -1.31, "RPBE": -1.42, "PBEsol": -1.22}, {"member": "bare Ru(0001)", "note": "1s of C in GaEt3, bonded to 2 H, C and Ga, and to Ru of the surface; counted from free GaEt3's C bonded to 2 H, C and Ga; its sort is unchecked against measurements", "r²SCAN": -0.92, "RPBE": -1.03, "PBEsol": -0.83}, {"member": "Ru(0001), with a quarter layer of O in hcp hollows (2×2)", "note": "1s of C in GaEt3, bonded to 2 H, C and Ga; counted from free GaEt3's C bonded to 2 H, C and Ga; its sort is unchecked against measurements", "r²SCAN": -1.08, "RPBE": -1.16, "PBEsol": -1.03}, {"member": "bare Mo(110)", "note": "1s of C in GaEt3, bonded to 2 H, C and Ga, and to Mo of the surface; counted from free GaEt3's C bonded to 2 H, C and Ga; its sort is unchecked against measurements", "r²SCAN": -1.12, "RPBE": -1.24, "PBEsol": -1.03}, {"member": "Mo(110), with half a layer of O in threefold hollows (2×1)", "note": "1s of C in GaEt3, bonded to 2 H, C and Ga; counted from free GaEt3's C bonded to 2 H, C and Ga; its sort is unchecked against measurements", "r²SCAN": -1.37, "RPBE": -1.45, "PBEsol": -1.35}, {"member": "bare W(110)", "note": "1s of C in GaEt3, bonded to 2 H, C and Ga, and to W of the surface; counted from free GaEt3's C bonded to 2 H, C and Ga; its sort is unchecked against measurements", "r²SCAN": -0.94, "RPBE": -1.06, "PBEsol": -0.9}, {"member": "bare TiN(100)", "note": "1s of C in GaEt3, bonded to 2 H, C and Ga, and to Ti of the surface; counted from free GaEt3's C bonded to 2 H, C and Ga; its own record has a doubt; its sort is unchecked against measurements. With a hole in every cell the work function is under 2 eV, so the species probably draws too many electrons.", "r²SCAN": -2.09, "RPBE": -2.18, "PBEsol": -2.06}, {"member": "TiN(111), with a full layer of O in the places of the next N, and H on one O in three", "note": "1s of C in GaEt3, bonded to 2 H, C and Ga; counted from free GaEt3's C bonded to 2 H, C and Ga; its own record has a doubt; its sort is unchecked against measurements. With a hole in every cell the work function is under 2 eV, so the species probably draws too many electrons.", "r²SCAN": -1.92, "RPBE": -1.93, "PBEsol": -1.88}, {"member": "β-Si₃N₄(0001) with 6.0 NH₂ and 6.0 NH per nm²", "note": "1s of C in GaEt3, bonded to 2 H, C and Ga; counted from free GaEt3's C bonded to 2 H, C and Ga; its sort is unchecked against measurements", "r²SCAN": -2.18, "HSE06": -2.2, "PBEsol": -2.2}, {"member": "hydroxylated α-Al₂O₃(0001), with 15.3 bridging OH per nm²", "note": "1s of C in GaEt3, bonded to 2 H, C and Ga; counted from free GaEt3's C bonded to 2 H, C and Ga; its sort is unchecked against measurements", "r²SCAN": -1.57, "HSE06": -1.59, "PBEsol": -1.58}, {"member": "hydroxylated monoclinic HfO₂(-111), with 2.3 terminal OH and 2.3 bridging OH per nm²", "note": "1s of C in GaEt3, bonded to 2 H, C and Ga, and to Hf of the surface; counted from free GaEt3's C bonded to 2 H, C and Ga; its sort is unchecked against measurements", "r²SCAN": -1.2, "HSE06": -1.19, "PBEsol": -1.24}, {"member": "amorphous SiO₂ with 4.1 OH per nm²", "note": "1s of C in GaEt3 (which has no bond to the surface), bonded to 2 H, C and Ga; counted from free GaEt3's C bonded to 2 H, C and Ga; its sort is unchecked against measurements", "r²SCAN": -1.29, "HSE06": -1.31, "PBEsol": -1.33}, {"member": "α-cristobalite SiO₂(101) with 4.9 single silanols per nm²", "note": "1s of C in GaEt3, bonded to 2 H, C and Ga; counted from free GaEt3's C bonded to 2 H, C and Ga; its sort is unchecked against measurements", "r²SCAN": -0.66, "HSE06": -0.66, "PBEsol": -0.68}, {"member": "amorphous SiO₂ with 4.1 Si–CH₃ per nm²", "note": "1s of C in GaEt3 (which has no bond to the surface), bonded to 2 H, C and Ga; counted from free GaEt3's C bonded to 2 H, C and Ga; its sort is unchecked against measurements", "r²SCAN": -1.37, "HSE06": -1.37, "PBEsol": -1.4}], "agreement": {"margin": 0.1, "all methods": {"on_each_member's_sign": {"agree": 15, "disagree": 0}, "on_each_pair's_order": {"agree": 91, "disagree": 0, "too_close_to_tell": 14}}, "PBEsol against r²SCAN": {"on_each_member's_sign": {"agree": 15, "disagree": 0}, "on_each_pair's_order": {"agree": 92, "disagree": 0, "too_close_to_tell": 13}, "mean_difference": 0.022, "mean_absolute_difference_as_percent_of_the_mean_size": 3.1, "mean_absolute_difference_in_changes_between_members_as_percent_of_their_mean_size": 10.8}, "RPBE against r²SCAN": {"on_each_member's_sign": {"agree": 9, "disagree": 0}, "on_each_pair's_order": {"agree": 32, "disagree": 0, "too_close_to_tell": 4}, "mean_difference": -0.0956, "mean_absolute_difference_as_percent_of_the_mean_size": 6.9, "mean_absolute_difference_in_changes_between_members_as_percent_of_their_mean_size": 8.2}, "HSE06 against r²SCAN": {"on_each_member's_sign": {"agree": 6, "disagree": 0}, "on_each_pair's_order": {"agree": 13, "disagree": 0, "too_close_to_tell": 2}, "mean_difference": -0.00833, "mean_absolute_difference_as_percent_of_the_mean_size": 0.8, "mean_absolute_difference_in_changes_between_members_as_percent_of_their_mean_size": 2.6}}}, {"quantity": "shift from free GaEt3's C bonded to 3 H and C, in eV", "methods_and_checks": ["Plane-wave PAW DFT in VASP 6.6.1, as the difference of total energies with and without a core hole, corrected on a surface for the hole's periodic images. Each functional takes the same structure, which r²SCAN+rVV10 in our DFT code relaxed, mostly from a learned potential's proposal. Each element's binding energies are tied to one measured line, so the functionals' agreement on their size shows little, and it's their changes between members that test them. The runs have a frozen core, and on our test molecules r²SCAN's 2p shifts of Al, Si, P and S were on average 6 to 7% larger than all-electron PySCF's, by up to 0.6 eV, and some metals' were off by as large a share or more. A small shift whose initial- and final-state parts nearly cancel can be off by a larger one. A member with unlike atoms of an element gives the sort that its note names. Unless the quantity names an element, that atom can be of another element from one member to the next, as the one that binds comes first. Outside metals each face has its own zero, its vacuum level, so a change of binding energy between faces includes that of their potentials, and spectra wouldn't show it as it stands. Members can differ in their site and coverage, and their own records have the known errors."], "members": [{"member": "bare Cu(111)", "note": "1s of C in GaEt3, bonded to 3 H and C; counted from free GaEt3's C bonded to 3 H and C; its sort is unchecked against measurements", "r²SCAN": -1.51, "RPBE": -1.67, "PBEsol": -1.5}, {"member": "bare Co(0001)", "note": "1s of C in GaEt3, bonded to 3 H and C; counted from free GaEt3's C bonded to 3 H and C; its sort is unchecked against measurements", "r²SCAN": -1.12, "RPBE": -1.25, "PBEsol": -1.08}, {"member": "bare Ru(0001)", "note": "1s of C in GaEt3, bonded to 3 H and C; counted from free GaEt3's C bonded to 3 H and C; its sort is unchecked against measurements", "r²SCAN": -0.84, "RPBE": -0.96, "PBEsol": -0.8}, {"member": "Ru(0001), with a quarter layer of O in hcp hollows (2×2)", "note": "1s of C in GaEt3, bonded to 3 H and C; counted from free GaEt3's C bonded to 3 H and C; its sort is unchecked against measurements", "r²SCAN": -1.16, "RPBE": -1.3, "PBEsol": -1.15}, {"member": "bare Mo(110)", "note": "1s of C in GaEt3, bonded to 3 H and C; counted from free GaEt3's C bonded to 3 H and C; its sort is unchecked against measurements", "r²SCAN": -1.06, "RPBE": -1.19, "PBEsol": -1.04}, {"member": "Mo(110), with half a layer of O in threefold hollows (2×1)", "note": "1s of C in GaEt3, bonded to 3 H and C; the mean of 1 at -1.25 and 2 at -1.43 in r²SCAN; counted from free GaEt3's C bonded to 3 H and C; its sort is unchecked against measurements", "r²SCAN": -1.37, "RPBE": -1.47, "PBEsol": -1.37}, {"member": "bare W(110)", "note": "1s of C in GaEt3, bonded to 3 H and C; counted from free GaEt3's C bonded to 3 H and C; its sort is unchecked against measurements", "r²SCAN": -0.88, "RPBE": -1.03, "PBEsol": -0.91}, {"member": "bare TiN(100)", "note": "1s of C in GaEt3, bonded to 3 H and C; counted from free GaEt3's C bonded to 3 H and C; its own record has a doubt; its sort is unchecked against measurements. With a hole in every cell the work function is under 2 eV, so the species probably draws too many electrons.", "r²SCAN": -1.85, "RPBE": -1.97, "PBEsol": -1.84}, {"member": "TiN(111), with a full layer of O in the places of the next N, and H on one O in three", "note": "1s of C in GaEt3, bonded to 3 H and C; counted from free GaEt3's C bonded to 3 H and C; its own record has a doubt; its sort is unchecked against measurements. With a hole in every cell the work function is under 2 eV, so the species probably draws too many electrons.", "r²SCAN": -1.88, "RPBE": -1.87, "PBEsol": -1.82}, {"member": "β-Si₃N₄(0001) with 6.0 NH₂ and 6.0 NH per nm²", "note": "1s of C in GaEt3, bonded to 3 H and C; counted from free GaEt3's C bonded to 3 H and C; its sort is unchecked against measurements", "r²SCAN": -1.88, "HSE06": -1.89, "PBEsol": -1.9}, {"member": "hydroxylated α-Al₂O₃(0001), with 15.3 bridging OH per nm²", "note": "1s of C in GaEt3, bonded to 3 H and C; counted from free GaEt3's C bonded to 3 H and C; its sort is unchecked against measurements", "r²SCAN": -1.47, "HSE06": -1.48, "PBEsol": -1.48}, {"member": "hydroxylated monoclinic HfO₂(-111), with 2.3 terminal OH and 2.3 bridging OH per nm²", "note": "1s of C in GaEt3, bonded to 3 H and C; counted from free GaEt3's C bonded to 3 H and C; its sort is unchecked against measurements", "r²SCAN": -0.88, "HSE06": -0.88, "PBEsol": -0.92}, {"member": "amorphous SiO₂ with 4.1 OH per nm²", "note": "1s of C in GaEt3 (which has no bond to the surface), bonded to 3 H and C; the mean of 2 at -1.04 and 1 at -0.44 in r²SCAN; counted from free GaEt3's C bonded to 3 H and C; its sort is unchecked against measurements", "r²SCAN": -0.84, "HSE06": -0.84, "PBEsol": -0.88}, {"member": "α-cristobalite SiO₂(101) with 4.9 single silanols per nm²", "note": "1s of C in GaEt3, bonded to 3 H and C; the mean of 2 at -0.94 and 1 at -0.32 in r²SCAN; counted from free GaEt3's C bonded to 3 H and C; its sort is unchecked against measurements", "r²SCAN": -0.74, "HSE06": -0.74, "PBEsol": -0.77}, {"member": "amorphous SiO₂ with 4.1 Si–CH₃ per nm²", "note": "1s of C in GaEt3 (which has no bond to the surface), bonded to 3 H and C; counted from free GaEt3's C bonded to 3 H and C; its sort is unchecked against measurements", "r²SCAN": -1.18, "HSE06": -1.19, "PBEsol": -1.22}], "agreement": {"margin": 0.1, "all methods": {"on_each_member's_sign": {"agree": 15, "disagree": 0}, "on_each_pair's_order": {"agree": 87, "disagree": 0, "too_close_to_tell": 18}}, "PBEsol against r²SCAN": {"on_each_member's_sign": {"agree": 15, "disagree": 0}, "on_each_pair's_order": {"agree": 87, "disagree": 0, "too_close_to_tell": 18}, "mean_difference": -0.00133, "mean_absolute_difference_as_percent_of_the_mean_size": 2.1, "mean_absolute_difference_in_changes_between_members_as_percent_of_their_mean_size": 8.2}, "RPBE against r²SCAN": {"on_each_member's_sign": {"agree": 9, "disagree": 0}, "on_each_pair's_order": {"agree": 31, "disagree": 0, "too_close_to_tell": 5}, "mean_difference": -0.116, "mean_absolute_difference_as_percent_of_the_mean_size": 9.1, "mean_absolute_difference_in_changes_between_members_as_percent_of_their_mean_size": 10.7}, "HSE06 against r²SCAN": {"on_each_member's_sign": {"agree": 6, "disagree": 0}, "on_each_pair's_order": {"agree": 13, "disagree": 0, "too_close_to_tell": 2}, "mean_difference": -0.005, "mean_absolute_difference_as_percent_of_the_mean_size": 0.4, "mean_absolute_difference_in_changes_between_members_as_percent_of_their_mean_size": 1.1}}}, {"quantity": "shift from the substrate's own line, of a surface atom that the species has changed, in eV", "methods_and_checks": ["Plane-wave PAW DFT in VASP 6.6.1, as the difference of total energies with and without a core hole, corrected on a surface for the hole's periodic images. Each functional takes the same structure, which r²SCAN+rVV10 in our DFT code relaxed, mostly from a learned potential's proposal. Each element's binding energies are tied to one measured line, so the functionals' agreement on their size shows little, and it's their changes between members that test them. The runs have a frozen core, and on our test molecules r²SCAN's 2p shifts of Al, Si, P and S were on average 6 to 7% larger than all-electron PySCF's, by up to 0.6 eV, and some metals' were off by as large a share or more. A small shift whose initial- and final-state parts nearly cancel can be off by a larger one. A member with unlike atoms of an element gives the sort that its note names. Unless the quantity names an element, that atom can be of another element from one member to the next, as the one that binds comes first. Outside metals each face has its own zero, its vacuum level, so a change of binding energy between faces includes that of their potentials, and spectra wouldn't show it as it stands. Members can differ in their site and coverage, and their own records have the known errors."], "members": [{"member": "bare Cu(111)", "note": "2p3/2 of surface Cu bonded to 9 Cu, and to Ga of the species; its sort is unchecked against measurements", "r²SCAN": -0.16, "RPBE": -0.17, "PBEsol": -0.18}, {"member": "bare Co(0001)", "note": "2p3/2 of surface Co bonded to 9 Co, and to Ga of the species; its own record has a doubt; its sort is unchecked against measurements", "r²SCAN": -0.12, "RPBE": -0.16, "PBEsol": -0.17}, {"member": "bare Ru(0001)", "note": "3d5/2 of surface Ru bonded to 9 Ru, and to C and Ga of the species; its sort is unchecked against measurements", "r²SCAN": -0.28, "RPBE": -0.27, "PBEsol": -0.24}, {"member": "Ru(0001), with a quarter layer of O in hcp hollows (2×2)", "note": "3d5/2 of surface Ru bonded to H and 9 Ru; its sort is unchecked against measurements", "r²SCAN": -0.43, "RPBE": -0.41, "PBEsol": -0.37}, {"member": "bare Mo(110)", "note": "3d5/2 of surface Mo bonded to H and 10 Mo, and to C and Ga of the species; its sort is unchecked against measurements", "r²SCAN": -0.08, "RPBE": -0.1, "PBEsol": -0.09}, {"member": "bare W(110)", "note": "4f7/2 of surface W bonded to H and 10 W, and to C and Ga of the species; its sort is unchecked against measurements", "r²SCAN": -0.08, "RPBE": -0.08, "PBEsol": -0.06}, {"member": "bare TiN(100)", "note": "2p3/2 of surface Ti bonded to 5 N, and to C of the species; its sort is unchecked against measurements", "r²SCAN": 0.07, "RPBE": 0.05, "PBEsol": 0.06}, {"member": "β-Si₃N₄(0001) with 6.0 NH₂ and 6.0 NH per nm²", "note": "1s of surface N bonded to 2 H and Si, and to Ga of the species; its sort is unchecked against measurements", "r²SCAN": 2.07, "HSE06": 2.08, "PBEsol": 1.9}, {"member": "hydroxylated α-Al₂O₃(0001), with 15.3 bridging OH per nm²", "note": "1s of surface O bonded to H and 2 Al, and to Ga of the species; its sort is unchecked against measurements", "r²SCAN": 1.71, "HSE06": 1.74, "PBEsol": 1.59}, {"member": "hydroxylated monoclinic HfO₂(-111), with 2.3 terminal OH and 2.3 bridging OH per nm²", "note": "4f7/2 of surface Hf bonded to 6 O, and to C of the species; its sort is unchecked against measurements", "r²SCAN": 0.14, "HSE06": 0.17, "PBEsol": 0.12}, {"member": "α-cristobalite SiO₂(101) with 4.9 single silanols per nm²", "note": "1s of surface O bonded to H and Si, and to Ga of the species; its sort is unchecked against measurements", "r²SCAN": 0.76, "HSE06": 0.77, "PBEsol": 0.71}], "agreement": {"margin": 0.1, "all methods": {"on_each_member's_sign": {"agree": 8, "disagree": 0, "too_close_to_tell": 3}, "on_each_pair's_order": {"agree": 46, "disagree": 0, "too_close_to_tell": 9}}, "PBEsol against r²SCAN": {"on_each_member's_sign": {"agree": 8, "disagree": 0, "too_close_to_tell": 3}, "on_each_pair's_order": {"agree": 46, "disagree": 0, "too_close_to_tell": 9}, "mean_difference": -0.03, "mean_absolute_difference_as_percent_of_the_mean_size": 9.7, "mean_absolute_difference_in_changes_between_members_as_percent_of_their_mean_size": 8.7}, "RPBE against r²SCAN": {"on_each_member's_sign": {"agree": 4, "disagree": 0, "too_close_to_tell": 3}, "on_each_pair's_order": {"agree": 14, "disagree": 0, "too_close_to_tell": 7}, "mean_difference": -0.00857, "mean_absolute_difference_as_percent_of_the_mean_size": 9.8, "mean_absolute_difference_in_changes_between_members_as_percent_of_their_mean_size": 13.1}, "HSE06 against r²SCAN": {"on_each_member's_sign": {"agree": 4, "disagree": 0}, "on_each_pair's_order": {"agree": 6, "disagree": 0}, "mean_difference": 0.02, "mean_absolute_difference_as_percent_of_the_mean_size": 1.7, "mean_absolute_difference_in_changes_between_members_as_percent_of_their_mean_size": 1.2}}}, {"quantity": "Ga 2p3/2 binding energy from the clean face's vacuum level, in eV", "methods_and_checks": ["Plane-wave PAW DFT in VASP 6.6.1, as the difference of total energies with and without a core hole, corrected on a surface for the hole's periodic images. Each functional takes the same structure, which r²SCAN+rVV10 in our DFT code relaxed, mostly from a learned potential's proposal. Each element's binding energies are tied to one measured line, so the functionals' agreement on their size shows little, and it's their changes between members that test them. The runs have a frozen core, and on our test molecules r²SCAN's 2p shifts of Al, Si, P and S were on average 6 to 7% larger than all-electron PySCF's, by up to 0.6 eV, and some metals' were off by as large a share or more. A small shift whose initial- and final-state parts nearly cancel can be off by a larger one. A member with unlike atoms of an element gives the sort that its note names. Unless the quantity names an element, that atom can be of another element from one member to the next, as the one that binds comes first. Outside metals each face has its own zero, its vacuum level, so a change of binding energy between faces includes that of their potentials, and spectra wouldn't show it as it stands. Members can differ in their site and coverage, and their own records have the known errors."], "members": [{"member": "β-Si₃N₄(0001) with 6.0 NH₂ and 6.0 NH per nm²", "note": "2p3/2 of Ga in GaEt3, bonded to 3 C, and to N of the surface; its sort is unchecked against measurements", "r²SCAN": 1119.83, "HSE06": 1119.81, "PBEsol": 1119.71}, {"member": "hydroxylated α-Al₂O₃(0001), with 15.3 bridging OH per nm²", "note": "2p3/2 of Ga in GaEt3, bonded to 3 C, and to O of the surface; its sort is unchecked against measurements", "r²SCAN": 1120.68, "HSE06": 1120.68, "PBEsol": 1120.56}, {"member": "hydroxylated monoclinic HfO₂(-111), with 2.3 terminal OH and 2.3 bridging OH per nm²", "note": "2p3/2 of Ga in GaEt3, bonded to 3 C, and to O of the surface; its sort is unchecked against measurements", "r²SCAN": 1120.97, "HSE06": 1120.97, "PBEsol": 1120.84}, {"member": "amorphous SiO₂ with 4.1 OH per nm²", "note": "2p3/2 of Ga in GaEt3 (which has no bond to the surface), bonded to 3 C; its sort is unchecked against measurements", "r²SCAN": 1121.33, "HSE06": 1121.32, "PBEsol": 1121.18}, {"member": "α-cristobalite SiO₂(101) with 4.9 single silanols per nm²", "note": "2p3/2 of Ga in GaEt3, bonded to 3 C, and to O of the surface; its sort is unchecked against measurements", "r²SCAN": 1121.63, "HSE06": 1121.63, "PBEsol": 1121.5}, {"member": "amorphous SiO₂ with 4.1 Si–CH₃ per nm²", "note": "2p3/2 of Ga in GaEt3 (which has no bond to the surface), bonded to 3 C; its sort is unchecked against measurements", "r²SCAN": 1121.25, "HSE06": 1121.25, "PBEsol": 1121.11}], "agreement": {"margin": 0.1, "all methods": {"on_each_member's_sign": {"agree": 6, "disagree": 0}, "on_each_pair's_order": {"agree": 14, "disagree": 0, "too_close_to_tell": 1}}, "HSE06 against r²SCAN": {"on_each_member's_sign": {"agree": 6, "disagree": 0}, "on_each_pair's_order": {"agree": 14, "disagree": 0, "too_close_to_tell": 1}, "mean_difference": -0.005, "mean_absolute_difference_as_percent_of_the_mean_size": 0.0, "mean_absolute_difference_in_changes_between_members_as_percent_of_their_mean_size": 1.2}, "PBEsol against r²SCAN": {"on_each_member's_sign": {"agree": 6, "disagree": 0}, "on_each_pair's_order": {"agree": 14, "disagree": 0, "too_close_to_tell": 1}, "mean_difference": -0.132, "mean_absolute_difference_as_percent_of_the_mean_size": 0.0, "mean_absolute_difference_in_changes_between_members_as_percent_of_their_mean_size": 1.9}}}, {"quantity": "C 1s binding energy from the clean face's vacuum level, in eV", "methods_and_checks": ["Plane-wave PAW DFT in VASP 6.6.1, as the difference of total energies with and without a core hole, corrected on a surface for the hole's periodic images. Each functional takes the same structure, which r²SCAN+rVV10 in our DFT code relaxed, mostly from a learned potential's proposal. Each element's binding energies are tied to one measured line, so the functionals' agreement on their size shows little, and it's their changes between members that test them. The runs have a frozen core, and on our test molecules r²SCAN's 2p shifts of Al, Si, P and S were on average 6 to 7% larger than all-electron PySCF's, by up to 0.6 eV, and some metals' were off by as large a share or more. A small shift whose initial- and final-state parts nearly cancel can be off by a larger one. A member with unlike atoms of an element gives the sort that its note names. Unless the quantity names an element, that atom can be of another element from one member to the next, as the one that binds comes first. Outside metals each face has its own zero, its vacuum level, so a change of binding energy between faces includes that of their potentials, and spectra wouldn't show it as it stands. Members can differ in their site and coverage, and their own records have the known errors."], "members": [{"member": "β-Si₃N₄(0001) with 6.0 NH₂ and 6.0 NH per nm²", "note": "1s of C in GaEt3, bonded to 2 H, C and Ga; its sort is unchecked against measurements", "r²SCAN": 287.3, "HSE06": 287.31, "PBEsol": 287.41}, {"member": "hydroxylated α-Al₂O₃(0001), with 15.3 bridging OH per nm²", "note": "1s of C in GaEt3, bonded to 2 H, C and Ga; its sort is unchecked against measurements", "r²SCAN": 287.91, "HSE06": 287.92, "PBEsol": 288.03}, {"member": "hydroxylated monoclinic HfO₂(-111), with 2.3 terminal OH and 2.3 bridging OH per nm²", "note": "1s of C in GaEt3, bonded to 2 H, C and Ga, and to Hf of the surface; its sort is unchecked against measurements", "r²SCAN": 288.29, "HSE06": 288.32, "PBEsol": 288.37}, {"member": "amorphous SiO₂ with 4.1 OH per nm²", "note": "1s of C in GaEt3 (which has no bond to the surface), bonded to 2 H, C and Ga; its sort is unchecked against measurements", "r²SCAN": 288.19, "HSE06": 288.21, "PBEsol": 288.28}, {"member": "α-cristobalite SiO₂(101) with 4.9 single silanols per nm²", "note": "1s of C in GaEt3, bonded to 2 H, C and Ga; its sort is unchecked against measurements", "r²SCAN": 288.83, "HSE06": 288.86, "PBEsol": 288.93}, {"member": "amorphous SiO₂ with 4.1 Si–CH₃ per nm²", "note": "1s of C in GaEt3 (which has no bond to the surface), bonded to 2 H, C and Ga; its sort is unchecked against measurements", "r²SCAN": 288.12, "HSE06": 288.14, "PBEsol": 288.21}], "agreement": {"margin": 0.1, "all methods": {"on_each_member's_sign": {"agree": 6, "disagree": 0}, "on_each_pair's_order": {"agree": 13, "disagree": 0, "too_close_to_tell": 2}}, "HSE06 against r²SCAN": {"on_each_member's_sign": {"agree": 6, "disagree": 0}, "on_each_pair's_order": {"agree": 13, "disagree": 0, "too_close_to_tell": 2}, "mean_difference": 0.02, "mean_absolute_difference_as_percent_of_the_mean_size": 0.0, "mean_absolute_difference_in_changes_between_members_as_percent_of_their_mean_size": 1.8}, "PBEsol against r²SCAN": {"on_each_member's_sign": {"agree": 6, "disagree": 0}, "on_each_pair's_order": {"agree": 13, "disagree": 0, "too_close_to_tell": 2}, "mean_difference": 0.0983, "mean_absolute_difference_as_percent_of_the_mean_size": 0.0, "mean_absolute_difference_in_changes_between_members_as_percent_of_their_mean_size": 3.0}}}]}